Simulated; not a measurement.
{"series": "On HfF₄(100), a reagent hands one H to one Hf atom, and leaves with one of the surface's halogen atoms", "what_changes": "the reagent", "about": "These values are gathered from the members' own records, and the series may have further members that aren't given here. A pair of members is compared in the methods that have both. The methods disagree on it if two put it in opposite orders, each by more than any stated margin, and it's otherwise too close to tell if one is within that margin. Signs are counted likewise. A percentage is null where the mean size is within the margin. Agreement between methods doesn't show that they're right.", "quantities": [{"quantity": "the barrier from the lowest earlier minimum on the surface to the saddle, in eV", "methods_and_checks": ["A model of a step in thermal atomic layer etching. Materials and reagents are varied systematically, so this pair needn't be a known or workable etch. A star marks what is bound to the surface. Each gas is the one written molecule, though some would condense or form dimers, as those of Al and Ga do strongly. Plane-wave PAW DFT on slabs in the DFT code, with no zero-point terms. A learned potential proposed the structures, r²SCAN+rVV10 converged them, and any other method is a single point on those. This sort missed our check against the temperatures at which chlorosilanes begin to exchange Cl for F on fluoride powders, which tests only an order. Over 14 cases, the path's highest point over the free reagent in r²SCAN+rVV10 put 16 of 22 like pairs (73%) in the measured order, where the mark was 75% and chance gives 50%. No other reagent or sort of surface was tested. Si(CH₃)₄, which doesn't react, lay above SiCl₄ on 5 of the 5 fluorides that have both values, where the mark was 5 of 6. No single step's measured barrier was found. RPBE has no dispersion term, so can put a state that dispersion binds, as it does a large adsorbed molecule, far too high. The methods' agreement is therefore also counted without it. A search with twice the effort and another seed led DFT to a highest saddle or a product over 0.1 eV lower in 8 of 28 repeated cases (by up to 1.19 eV), and to another sort of outcome in 3. On bare oxides alone, it found a lower one in 4 of 7. "], "members": [{"member": "AlH(CH₃)₂", "note": "F* + AlH(CH₃)₂ → H* + AlF(CH₃)₂. Al goes to a terminal F of the same Hf atom. The Al–F bond is already made at the path's start, and its forming may have a barrier. In r²SCAN+rVV10 this path's own products lie 1.8 eV above the saddle.", "r²SCAN+rVV10": 0.6, "HSE06-D3(BJ)": 0.61, "rev-vdW-DF2": 0.54, "RPBE": 0.51, "ωB97M-V": 0.45}, {"member": "SiHCl(CH₃)₂", "note": "F* + SiHCl(CH₃)₂ → H* + SiFCl(CH₃)₂. Si goes to a terminal F of the same Hf atom. In r²SCAN+rVV10 this path's own products lie 0.8 eV above the saddle.", "r²SCAN+rVV10": 1.16, "HSE06-D3(BJ)": 1.1, "rev-vdW-DF2": 1.11, "RPBE": 0.92, "ωB97M-V": 1.23}], "agreement": {"margin": 0.03, "all methods but RPBE": {"on_each_member's_sign": {"agree": 2, "disagree": 0}, "on_each_pair's_order": {"agree": 1, "disagree": 0}}, "all methods": {"on_each_member's_sign": {"agree": 2, "disagree": 0}, "on_each_pair's_order": {"agree": 1, "disagree": 0}}, "HSE06-D3(BJ) against r²SCAN+rVV10": {"on_each_member's_sign": {"agree": 2, "disagree": 0}, "on_each_pair's_order": {"agree": 1, "disagree": 0}, "mean_difference": -0.025, "mean_absolute_difference_as_percent_of_the_mean_size": 4.0, "mean_absolute_difference_in_changes_between_members_as_percent_of_their_mean_size": 12.5}, "rev-vdW-DF2 against r²SCAN+rVV10": {"on_each_member's_sign": {"agree": 2, "disagree": 0}, "on_each_pair's_order": {"agree": 1, "disagree": 0}, "mean_difference": -0.055, "mean_absolute_difference_as_percent_of_the_mean_size": 6.2, "mean_absolute_difference_in_changes_between_members_as_percent_of_their_mean_size": 1.8}, "ωB97M-V against r²SCAN+rVV10": {"on_each_member's_sign": {"agree": 2, "disagree": 0}, "on_each_pair's_order": {"agree": 1, "disagree": 0}, "mean_difference": -0.04, "mean_absolute_difference_as_percent_of_the_mean_size": 12.5, "mean_absolute_difference_in_changes_between_members_as_percent_of_their_mean_size": 39.3}, "RPBE against r²SCAN+rVV10": {"on_each_member's_sign": {"agree": 2, "disagree": 0}, "on_each_pair's_order": {"agree": 1, "disagree": 0}, "mean_difference": -0.165, "mean_absolute_difference_as_percent_of_the_mean_size": 18.7, "mean_absolute_difference_in_changes_between_members_as_percent_of_their_mean_size": 26.8}}}, {"quantity": "the largest rise on the whole way from the reactants to the products, any desorption included, in eV", "methods_and_checks": ["A model of a step in thermal atomic layer etching. Materials and reagents are varied systematically, so this pair needn't be a known or workable etch. A star marks what is bound to the surface. Each gas is the one written molecule, though some would condense or form dimers, as those of Al and Ga do strongly. Plane-wave PAW DFT on slabs in the DFT code, with no zero-point terms. A learned potential proposed the structures, r²SCAN+rVV10 converged them, and any other method is a single point on those. This sort missed our check against the temperatures at which chlorosilanes begin to exchange Cl for F on fluoride powders, which tests only an order. Over 14 cases, the path's highest point over the free reagent in r²SCAN+rVV10 put 16 of 22 like pairs (73%) in the measured order, where the mark was 75% and chance gives 50%. No other reagent or sort of surface was tested. Si(CH₃)₄, which doesn't react, lay above SiCl₄ on 5 of the 5 fluorides that have both values, where the mark was 5 of 6. No single step's measured barrier was found. RPBE has no dispersion term, so can put a state that dispersion binds, as it does a large adsorbed molecule, far too high. The methods' agreement is therefore also counted without it. A search with twice the effort and another seed led DFT to a highest saddle or a product over 0.1 eV lower in 8 of 28 repeated cases (by up to 1.19 eV), and to another sort of outcome in 3. On bare oxides alone, it found a lower one in 4 of 7. "], "members": [{"member": "AlH(CH₃)₂", "note": "F* + AlH(CH₃)₂ → H* + AlF(CH₃)₂. Al goes to a terminal F of the same Hf atom. The Al–F bond is already made at the path's start, and its forming may have a barrier. In r²SCAN+rVV10 this path's own products lie 1.8 eV above the saddle. It runs up to products 0.1 eV above their lowest form.", "r²SCAN+rVV10": 2.38, "HSE06-D3(BJ)": 2.26, "rev-vdW-DF2": 2.03, "RPBE": 1.14, "ωB97M-V": 2.21}, {"member": "SiHCl(CH₃)₂", "note": "F* + SiHCl(CH₃)₂ → H* + SiFCl(CH₃)₂. Si goes to a terminal F of the same Hf atom. In r²SCAN+rVV10 this path's own products lie 0.8 eV above the saddle. It runs up to products 0.1 eV above their lowest form.", "r²SCAN+rVV10": 1.96, "HSE06-D3(BJ)": 1.87, "rev-vdW-DF2": 1.77, "RPBE": 1.16, "ωB97M-V": 1.92}], "agreement": {"margin": 0.03, "all methods but RPBE": {"on_each_member's_sign": {"agree": 2, "disagree": 0}, "on_each_pair's_order": {"agree": 1, "disagree": 0}}, "all methods": {"on_each_member's_sign": {"agree": 2, "disagree": 0}, "on_each_pair's_order": {"agree": 0, "disagree": 0, "too_close_to_tell": 1}}, "HSE06-D3(BJ) against r²SCAN+rVV10": {"on_each_member's_sign": {"agree": 2, "disagree": 0}, "on_each_pair's_order": {"agree": 1, "disagree": 0}, "mean_difference": -0.105, "mean_absolute_difference_as_percent_of_the_mean_size": 4.8, "mean_absolute_difference_in_changes_between_members_as_percent_of_their_mean_size": 7.1}, "rev-vdW-DF2 against r²SCAN+rVV10": {"on_each_member's_sign": {"agree": 2, "disagree": 0}, "on_each_pair's_order": {"agree": 1, "disagree": 0}, "mean_difference": -0.27, "mean_absolute_difference_as_percent_of_the_mean_size": 12.4, "mean_absolute_difference_in_changes_between_members_as_percent_of_their_mean_size": 38.1}, "ωB97M-V against r²SCAN+rVV10": {"on_each_member's_sign": {"agree": 2, "disagree": 0}, "on_each_pair's_order": {"agree": 1, "disagree": 0}, "mean_difference": -0.105, "mean_absolute_difference_as_percent_of_the_mean_size": 4.8, "mean_absolute_difference_in_changes_between_members_as_percent_of_their_mean_size": 31.0}, "RPBE against r²SCAN+rVV10": {"on_each_member's_sign": {"agree": 2, "disagree": 0}, "on_each_pair's_order": {"agree": 0, "disagree": 0, "too_close_to_tell": 1}, "mean_difference": -1.02, "mean_absolute_difference_as_percent_of_the_mean_size": 47.0, "mean_absolute_difference_in_changes_between_members_as_percent_of_their_mean_size": 104.8}}}, {"quantity": "the saddle's energy from the gas, in eV", "methods_and_checks": ["A model of a step in thermal atomic layer etching. Materials and reagents are varied systematically, so this pair needn't be a known or workable etch. A star marks what is bound to the surface. Each gas is the one written molecule, though some would condense or form dimers, as those of Al and Ga do strongly. Plane-wave PAW DFT on slabs in the DFT code, with no zero-point terms. A learned potential proposed the structures, r²SCAN+rVV10 converged them, and any other method is a single point on those. This sort missed our check against the temperatures at which chlorosilanes begin to exchange Cl for F on fluoride powders, which tests only an order. Over 14 cases, the path's highest point over the free reagent in r²SCAN+rVV10 put 16 of 22 like pairs (73%) in the measured order, where the mark was 75% and chance gives 50%. No other reagent or sort of surface was tested. Si(CH₃)₄, which doesn't react, lay above SiCl₄ on 5 of the 5 fluorides that have both values, where the mark was 5 of 6. No single step's measured barrier was found. RPBE has no dispersion term, so can put a state that dispersion binds, as it does a large adsorbed molecule, far too high. The methods' agreement is therefore also counted without it. A search with twice the effort and another seed led DFT to a highest saddle or a product over 0.1 eV lower in 8 of 28 repeated cases (by up to 1.19 eV), and to another sort of outcome in 3. On bare oxides alone, it found a lower one in 4 of 7. "], "members": [{"member": "AlH(CH₃)₂", "note": "F* + AlH(CH₃)₂ → H* + AlF(CH₃)₂. Al goes to a terminal F of the same Hf atom. The Al–F bond is already made at the path's start, and its forming may have a barrier. In r²SCAN+rVV10 this path's own products lie 1.8 eV above the saddle.", "r²SCAN+rVV10": -1.33, "HSE06-D3(BJ)": -1.24, "rev-vdW-DF2": -1.03, "RPBE": -0.16, "ωB97M-V": -1.37}, {"member": "SiHCl(CH₃)₂", "note": "F* + SiHCl(CH₃)₂ → H* + SiFCl(CH₃)₂. Si goes to a terminal F of the same Hf atom. In r²SCAN+rVV10 this path's own products lie 0.8 eV above the saddle.", "r²SCAN+rVV10": 0.14, "HSE06-D3(BJ)": 0.15, "rev-vdW-DF2": 0.32, "RPBE": 1.16, "ωB97M-V": 0.18}], "agreement": {"margin": 0.03, "all methods but RPBE": {"on_each_member's_sign": {"agree": 2, "disagree": 0}, "on_each_pair's_order": {"agree": 1, "disagree": 0}}, "all methods": {"on_each_member's_sign": {"agree": 2, "disagree": 0}, "on_each_pair's_order": {"agree": 1, "disagree": 0}}, "HSE06-D3(BJ) against r²SCAN+rVV10": {"on_each_member's_sign": {"agree": 2, "disagree": 0}, "on_each_pair's_order": {"agree": 1, "disagree": 0}, "mean_difference": 0.05, "mean_absolute_difference_as_percent_of_the_mean_size": 6.8, "mean_absolute_difference_in_changes_between_members_as_percent_of_their_mean_size": 5.4}, "rev-vdW-DF2 against r²SCAN+rVV10": {"on_each_member's_sign": {"agree": 2, "disagree": 0}, "on_each_pair's_order": {"agree": 1, "disagree": 0}, "mean_difference": 0.24, "mean_absolute_difference_as_percent_of_the_mean_size": 32.7, "mean_absolute_difference_in_changes_between_members_as_percent_of_their_mean_size": 8.2}, "ωB97M-V against r²SCAN+rVV10": {"on_each_member's_sign": {"agree": 2, "disagree": 0}, "on_each_pair's_order": {"agree": 1, "disagree": 0}, "mean_difference": 0.0, "mean_absolute_difference_as_percent_of_the_mean_size": 5.4, "mean_absolute_difference_in_changes_between_members_as_percent_of_their_mean_size": 5.4}, "RPBE against r²SCAN+rVV10": {"on_each_member's_sign": {"agree": 2, "disagree": 0}, "on_each_pair's_order": {"agree": 1, "disagree": 0}, "mean_difference": 1.1, "mean_absolute_difference_as_percent_of_the_mean_size": 149.0, "mean_absolute_difference_in_changes_between_members_as_percent_of_their_mean_size": 10.2}}}, {"quantity": "the adsorption energy, in eV", "methods_and_checks": ["A model of a step in thermal atomic layer etching. Materials and reagents are varied systematically, so this pair needn't be a known or workable etch. A star marks what is bound to the surface. Each gas is the one written molecule, though some would condense or form dimers, as those of Al and Ga do strongly. Plane-wave PAW DFT on slabs in the DFT code, with no zero-point terms. A learned potential proposed the structures, r²SCAN+rVV10 converged them, and any other method is a single point on those. This sort missed our check against the temperatures at which chlorosilanes begin to exchange Cl for F on fluoride powders, which tests only an order. Over 14 cases, the path's highest point over the free reagent in r²SCAN+rVV10 put 16 of 22 like pairs (73%) in the measured order, where the mark was 75% and chance gives 50%. No other reagent or sort of surface was tested. Si(CH₃)₄, which doesn't react, lay above SiCl₄ on 5 of the 5 fluorides that have both values, where the mark was 5 of 6. No single step's measured barrier was found. RPBE has no dispersion term, so can put a state that dispersion binds, as it does a large adsorbed molecule, far too high. The methods' agreement is therefore also counted without it. A search with twice the effort and another seed led DFT to a highest saddle or a product over 0.1 eV lower in 8 of 28 repeated cases (by up to 1.19 eV), and to another sort of outcome in 3. On bare oxides alone, it found a lower one in 4 of 7. "], "members": [{"member": "AlH(CH₃)₂", "note": "F* + AlH(CH₃)₂ → H* + AlF(CH₃)₂. The gas is bound as an adduct, by its Al to the surface's F.", "r²SCAN+rVV10": -1.92, "HSE06-D3(BJ)": -1.85, "rev-vdW-DF2": -1.57, "RPBE": -0.67, "ωB97M-V": -1.83}, {"member": "SiHCl(CH₃)₂", "note": "F* + SiHCl(CH₃)₂ → H* + SiFCl(CH₃)₂.", "r²SCAN+rVV10": -1.02, "HSE06-D3(BJ)": -0.95, "rev-vdW-DF2": -0.79, "RPBE": 0.24, "ωB97M-V": -1.06}], "agreement": {"margin": 0.03, "all methods but RPBE": {"on_each_member's_sign": {"agree": 2, "disagree": 0}, "on_each_pair's_order": {"agree": 1, "disagree": 0}}, "all methods": {"on_each_member's_sign": {"agree": 1, "disagree": 1}, "on_each_pair's_order": {"agree": 1, "disagree": 0}}, "HSE06-D3(BJ) against r²SCAN+rVV10": {"on_each_member's_sign": {"agree": 2, "disagree": 0}, "on_each_pair's_order": {"agree": 1, "disagree": 0}, "mean_difference": 0.07, "mean_absolute_difference_as_percent_of_the_mean_size": 4.8, "mean_absolute_difference_in_changes_between_members_as_percent_of_their_mean_size": 0.0}, "rev-vdW-DF2 against r²SCAN+rVV10": {"on_each_member's_sign": {"agree": 2, "disagree": 0}, "on_each_pair's_order": {"agree": 1, "disagree": 0}, "mean_difference": 0.29, "mean_absolute_difference_as_percent_of_the_mean_size": 19.7, "mean_absolute_difference_in_changes_between_members_as_percent_of_their_mean_size": 13.3}, "ωB97M-V against r²SCAN+rVV10": {"on_each_member's_sign": {"agree": 2, "disagree": 0}, "on_each_pair's_order": {"agree": 1, "disagree": 0}, "mean_difference": 0.025, "mean_absolute_difference_as_percent_of_the_mean_size": 4.4, "mean_absolute_difference_in_changes_between_members_as_percent_of_their_mean_size": 14.4}, "RPBE against r²SCAN+rVV10": {"on_each_member's_sign": {"agree": 1, "disagree": 1}, "on_each_pair's_order": {"agree": 1, "disagree": 0}, "mean_difference": 1.25, "mean_absolute_difference_as_percent_of_the_mean_size": 85.4, "mean_absolute_difference_in_changes_between_members_as_percent_of_their_mean_size": 1.1}}}, {"quantity": "the reaction energy, in eV", "methods_and_checks": ["A model of a step in thermal atomic layer etching. Materials and reagents are varied systematically, so this pair needn't be a known or workable etch. A star marks what is bound to the surface. Each gas is the one written molecule, though some would condense or form dimers, as those of Al and Ga do strongly. Plane-wave PAW DFT on slabs in the DFT code, with no zero-point terms. A learned potential proposed the structures, r²SCAN+rVV10 converged them, and any other method is a single point on those. This sort missed our check against the temperatures at which chlorosilanes begin to exchange Cl for F on fluoride powders, which tests only an order. Over 14 cases, the path's highest point over the free reagent in r²SCAN+rVV10 put 16 of 22 like pairs (73%) in the measured order, where the mark was 75% and chance gives 50%. No other reagent or sort of surface was tested. Si(CH₃)₄, which doesn't react, lay above SiCl₄ on 5 of the 5 fluorides that have both values, where the mark was 5 of 6. No single step's measured barrier was found. RPBE has no dispersion term, so can put a state that dispersion binds, as it does a large adsorbed molecule, far too high. The methods' agreement is therefore also counted without it. A search with twice the effort and another seed led DFT to a highest saddle or a product over 0.1 eV lower in 8 of 28 repeated cases (by up to 1.19 eV), and to another sort of outcome in 3. On bare oxides alone, it found a lower one in 4 of 7. "], "members": [{"member": "AlH(CH₃)₂", "note": "F* + AlH(CH₃)₂ → H* + AlF(CH₃)₂. The surface after is in the lowest form that was found with the ligand on that atom, and not the path's own.", "r²SCAN+rVV10": 0.33, "rev-vdW-DF2": 0.3, "HSE06-D3(BJ)": 0.26, "ωB97M-V": 0.27}, {"member": "SiHCl(CH₃)₂", "note": "F* + SiHCl(CH₃)₂ → H* + SiFCl(CH₃)₂. The surface after is in the lowest form that was found with the ligand on that atom, and not the path's own.", "r²SCAN+rVV10": 0.82, "rev-vdW-DF2": 0.81, "RPBE": 0.8, "HSE06-D3(BJ)": 0.77, "ωB97M-V": 0.75}]}]}